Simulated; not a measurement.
{"material": "amorphous Ge₀.₉Be₀.₁O₁.₉ on 4H-SiC", "family": "amorphous insulators on GaN and silicon carbide", "design": {"channel": "4H-SiC", "host": "Ge", "guest": "Be", "share": 0.1, "nitrogen": 0}, "what": "one periodic stack of amorphous Ge₀.₉Be₀.₁O₁.₉ and 4H-SiC(0001), with two interfaces", "formula": "Be4C120Ge34H24O84Si120", "method": "Quenched from the melt with the learned potential PET-MAD, and partly relaxed in r²SCAN with the channel's inner planes held. The barriers use this stack's line-up, HSE06 edges for the channel, and dielectric-dependent PBE0 edges for the vibrating glass. The channel is two mirrored halves, whose backs are capped with hydrogen and face each other across a gap.", "check_against_measurements": {"summary": "Barriers for holes were compared with 18 photoemission values from three groups, mostly of simple oxides on GaN. A change of insulator within one group's values was 0.63 eV off, against 1.03 eV for predicting no change, but among the metal oxides alone it was hardly better than predicting no change. Barriers for electrons failed the same check (1.6 eV off, no better than no change), and oxynitrides, the interface's own dipole and the other properties are unchecked.", "properties": {"barrier for holes": {"bar": "missed, with an error in a change of 0.63 eV, where 0.5 was allowed and predicting no change gives 1.03", "least_change_taken_as_resolved": "0.65 eV"}}, "failed": {"barrier for electrons": "an error in a change of 1.63 eV, against a bar of 0.50 and 1.60 for predicting no change"}}, "known_limit": "Against 12 measured cases on GaN and SiC, ten of this method's conduction edges were within about 0.8 eV, as often high as low. MgO's was about 3 eV too low, and that of an oxide of Al and Ti 1.5 eV too high. So a change in the barrier for electrons between insulators was no better than predicting none.", "caveats": ["By our own rule, a cell is partly crystallised if its cations' strongest Bragg peak is over half a perfect crystal's. Glassy ones have 0.15 to 0.4 of it, and some lie between.", "The hybrid's gaps of these glasses can miss those of real films by about 2 eV either way. Silica's is 9.9 eV against a measured 8.9 (Afanas'ev and Stesmans, 2000), and MgO's barriers on GaN are 2.3 eV for holes and 0.1 for electrons, against a measured 1.2 and 2.8 (Supardan and colleagues, 2019)."], "quench_ps": 14.1, "partly_crystallised": false, "strongest_bragg_peak_of_the_cations": 0.216, "barriers_ev": {"electrons": 0.294, "holes": 3.319}, "r2scan_gap_at_one_k_point_ev": 2.286, "largest_force_left_ev_angstrom": 0.056, "structure_from_learned_potential": {"lattice_angstrom": [[9.228, 5.328, 0.0], [-9.228, 5.328, 0.0], [0.0, 0.0, 46.41]], "sites_fractional": [["Si", 0.0001, 0.4991, 0.5902], ["Si", 0.1647, 0.8356, 0.591], ["Si", 0.005, 0.0046, 0.588], ["Si", 0.1662, 0.3308, 0.588], ["Si", 0.3313, 0.6625, 0.5924], ["Si", 0.3399, 0.1701, 0.5901], ["Si", 0.4959, 0.5016, 0.5921], ["Si", 0.6777, 0.8413, 0.5937], ["Si", 0.4977, 0.0004, 0.5915], ["Si", 0.6699, 0.3373, 0.5895], ["Si", 0.8387, 0.6668, 0.591], ["Si", 0.8328, 0.1713, 0.5898], ["C", 0.1678, 0.6685, 0.5783], ["C", 0.3328, 0.9995, 0.577], ["C", 0.1727, 0.1681, 0.5757], ["C", 0.3331, 0.501, 0.5762], ["C", 0.503, 0.8331, 0.5802], ["C", 0.5035, 0.3392, 0.5772], ["C", 0.6688, 0.6688, 0.5797], ["C", 0.8356, 0.0047, 0.5769], ["C", 0.6639, 0.1665, 0.5766], ["C", 0.8359, 0.5017, 0.5761], ["C", 0.0001, 0.834, 0.5762], ["C", 0.0002, 0.3339, 0.5759], ["Si", 0.167, 0.667, 0.5369], ["Si", 0.3331, 0.9997, 0.5364], ["Si", 0.1681, 0.1669, 0.5356], ["Si", 0.3336, 0.5006, 0.5361], ["Si", 0.5008, 0.8331, 0.5376], ["Si", 0.5006, 0.3348, 0.5365], ["Si", 0.6668, 0.6671, 0.5375], ["Si", 0.8329, 0.0005, 0.5363], ["Si", 0.6657, 0.1663, 0.5362], ["Si", 0.8337, 0.5004, 0.536], ["Si", 1.0, 0.8329, 0.536], ["Si", 0.9997, 0.3335, 0.5358], ["C", 0.1667, 0.5, 0.5228], ["C", 0.3333, 0.8333, 0.5228], ["C", 0.1667, 1.0, 0.5228], ["C", 0.3333, 0.3333, 0.5228], ["C", 0.5, 0.6667, 0.5228], ["C", 0.5, 0.1667, 0.5228], ["C", 0.6667, 0.5, 0.5228], ["C", 0.8333, 0.8333, 0.5228], ["C", 0.6667, 1.0, 0.5228], ["C", 0.8333, 0.3333, 0.5228], ["C", 0.0, 0.6667, 0.5228], ["C", 0.0, 0.1667, 0.5228], ["Si", 0.1667, 0.5, 0.482], ["Si", 0.3333, 0.8333, 0.482], ["Si", 0.1667, 1.0, 0.482], ["Si", 0.3333, 0.3333, 0.482], ["Si", 0.5, 0.6667, 0.482], ["Si", 0.5, 0.1667, 0.482], ["Si", 0.6667, 0.5, 0.482], ["Si", 0.8333, 0.8333, 0.482], ["Si", 0.6667, 1.0, 0.482], ["Si", 0.8333, 0.3333, 0.482], ["Si", 0.0, 0.6667, 0.482], ["Si", 0.0, 0.1667, 0.482], ["C", 0.1667, 0.6667, 0.4684], ["C", 0.3333, 0.0, 0.4684], ["C", 0.1667, 0.1667, 0.4684], ["C", 0.3333, 0.5, 0.4684], ["C", 0.5, 0.8333, 0.4684], ["C", 0.5, 0.3333, 0.4684], ["C", 0.6667, 0.6667, 0.4684], ["C", 0.8333, 0.0, 0.4684], ["C", 0.6667, 0.1667, 0.4684], ["C", 0.8333, 0.5, 0.4684], ["C", 0.0, 0.8333, 0.4684], ["C", 0.0, 0.3333, 0.4684], ["Si", 0.1667, 0.6667, 0.4277], ["Si", 0.3333, 0.0, 0.4277], ["Si", 0.1667, 0.1667, 0.4277], ["Si", 0.3333, 0.5, 0.4277], ["Si", 0.5, 0.8333, 0.4277], ["Si", 0.5, 0.3333, 0.4277], ["Si", 0.6667, 0.6667, 0.4277], ["Si", 0.8333, 0.0, 0.4277], ["Si", 0.6667, 0.1667, 0.4277], ["Si", 0.8333, 0.5, 0.4277], ["Si", 0.0, 0.8333, 0.4277], ["Si", 0.0, 0.3333, 0.4277], ["C", 1.0, 0.5, 0.4143], ["C", 0.1667, 0.8333, 0.4143], ["C", 0.0, 0.0, 0.4143], ["C", 0.1667, 0.3333, 0.4143], ["C", 0.3333, 0.6667, 0.4143], ["C", 0.3333, 0.1667, 0.4143], ["C", 0.5, 0.5, 0.4143], ["C", 0.6667, 0.8333, 0.4143], ["C", 0.5, 1.0, 0.4143], ["C", 0.6667, 0.3333, 0.4143], ["C", 0.8333, 0.6667, 0.4143], ["C", 0.8333, 0.1667, 0.4143], ["Si", 1.0, 0.5, 0.3735], ["Si", 0.1667, 0.8333, 0.3735], ["Si", 0.0, 0.0, 0.3735], ["Si", 0.1667, 0.3333, 0.3735], ["Si", 0.3333, 0.6667, 0.3735], ["Si", 0.3333, 0.1667, 0.3735], ["Si", 0.5, 0.5, 0.3735], ["Si", 0.6667, 0.8333, 0.3735], ["Si", 0.5, 1.0, 0.3735], ["Si", 0.6667, 0.3333, 0.3735], ["Si", 0.8333, 0.6667, 0.3735], ["Si", 0.8333, 0.1667, 0.3735], ["C", 0.1667, 0.6667, 0.3599], ["C", 0.3333, 0.0, 0.3599], ["C", 0.1667, 0.1667, 0.3599], ["C", 0.3333, 0.5, 0.3599], ["C", 0.5, 0.8333, 0.3599], ["C", 0.5, 0.3333, 0.3599], ["C", 0.6667, 0.6667, 0.3599], ["C", 0.8333, 0.0, 0.3599], ["C", 0.6667, 0.1667, 0.3599], ["C", 0.8333, 0.5, 0.3599], ["C", 0.0, 0.8333, 0.3599], ["C", 0.0, 0.3333, 0.3599], ["H", 0.1667, 0.6667, 0.3368], ["H", 0.3333, 0.0, 0.3368], ["H", 0.1667, 0.1667, 0.3368], ["H", 0.3333, 0.5, 0.3368], ["H", 0.5, 0.8333, 0.3368], ["H", 0.5, 0.3333, 0.3368], ["H", 0.6667, 0.6667, 0.3368], ["H", 0.8333, 0.0, 0.3368], ["H", 0.6667, 0.1667, 0.3368], ["H", 0.8333, 0.5, 0.3368], ["H", 0.0, 0.8333, 0.3368], ["H", 0.0, 0.3333, 0.3368], ["Si", 0.9928, 0.4956, 0.9992], ["Si", 0.1733, 0.842, 0.9987], ["Si", 0.9954, 0.9953, 0.9983], ["Si", 0.1634, 0.3357, 0.9993], ["Si", 0.3317, 0.6699, 0.0002], ["Si", 0.3337, 0.1676, 0.0007], ["Si", 0.5007, 0.5042, 0.9988], ["Si", 0.6603, 0.8354, 0.0005], ["Si", 0.5003, 0.0016, 0.003], ["Si", 0.6635, 0.3383, 0.0011], ["Si", 0.836, 0.67, 0.0006], ["Si", 0.8369, 0.1667, 0.0005], ["C", 0.1616, 0.6665, 0.0116], ["C", 0.3344, 0.003, 0.015], ["C", 0.1629, 0.1662, 0.0118], ["C", 0.3327, 0.5018, 0.0125], ["C", 0.4963, 0.8334, 0.0154], ["C", 0.498, 0.337, 0.0138], ["C", 0.6672, 0.6697, 0.0129], ["C", 0.8318, 0.9985, 0.0134], ["C", 0.6694, 0.1712, 0.0131], ["C", 0.8325, 0.5018, 0.0138], ["C", 0.0034, 0.8358, 0.0132], ["C", 0.9993, 0.3354, 0.0142], ["Si", 0.1654, 0.6665, 0.0535], ["Si", 0.3329, 0.0001, 0.0548], ["Si", 0.1654, 0.1663, 0.0535], ["Si", 0.3334, 0.5002, 0.0537], ["Si", 0.4993, 0.8328, 0.0551], ["Si", 0.4996, 0.3342, 0.0543], ["Si", 0.6667, 0.6672, 0.0539], ["Si", 0.8334, 0.9996, 0.0541], ["Si", 0.6675, 0.1678, 0.0543], ["Si", 0.8337, 0.5005, 0.0544], ["Si", 0.001, 0.8342, 0.0539], ["Si", 0.0001, 0.334, 0.0544], ["C", 0.1667, 0.5, 0.0677], ["C", 0.3333, 0.8333, 0.0677], ["C", 0.1667, 1.0, 0.0677], ["C", 0.3333, 0.3333, 0.0677], ["C", 0.5, 0.6667, 0.0677], ["C", 0.5, 0.1667, 0.0677], ["C", 0.6667, 0.5, 0.0677], ["C", 0.8333, 0.8333, 0.0677], ["C", 0.6667, 1.0, 0.0677], ["C", 0.8333, 0.3333, 0.0677], ["C", 0.0, 0.6667, 0.0677], ["C", 0.0, 0.1667, 0.0677], ["Si", 0.1667, 0.5, 0.1085], ["Si", 0.3333, 0.8333, 0.1085], ["Si", 0.1667, 1.0, 0.1085], ["Si", 0.3333, 0.3333, 0.1085], ["Si", 0.5, 0.6667, 0.1085], ["Si", 0.5, 0.1667, 0.1085], ["Si", 0.6667, 0.5, 0.1085], ["Si", 0.8333, 0.8333, 0.1085], ["Si", 0.6667, 1.0, 0.1085], ["Si", 0.8333, 0.3333, 0.1085], ["Si", 0.0, 0.6667, 0.1085], ["Si", 0.0, 0.1667, 0.1085], ["C", 0.1667, 0.6667, 0.1221], ["C", 0.3333, 0.0, 0.1221], ["C", 0.1667, 0.1667, 0.1221], ["C", 0.3333, 0.5, 0.1221], ["C", 0.5, 0.8333, 0.1221], ["C", 0.5, 0.3333, 0.1221], ["C", 0.6667, 0.6667, 0.1221], ["C", 0.8333, 0.0, 0.1221], ["C", 0.6667, 0.1667, 0.1221], ["C", 0.8333, 0.5, 0.1221], ["C", 0.0, 0.8333, 0.1221], ["C", 0.0, 0.3333, 0.1221], ["Si", 0.1667, 0.6667, 0.1628], ["Si", 0.3333, 0.0, 0.1628], ["Si", 0.1667, 0.1667, 0.1628], ["Si", 0.3333, 0.5, 0.1628], ["Si", 0.5, 0.8333, 0.1628], ["Si", 0.5, 0.3333, 0.1628], ["Si", 0.6667, 0.6667, 0.1628], ["Si", 0.8333, 0.0, 0.1628], ["Si", 0.6667, 0.1667, 0.1628], ["Si", 0.8333, 0.5, 0.1628], ["Si", 0.0, 0.8333, 0.1628], ["Si", 0.0, 0.3333, 0.1628], ["C", 1.0, 0.5, 0.1762], ["C", 0.1667, 0.8333, 0.1762], ["C", 0.0, 0.0, 0.1762], ["C", 0.1667, 0.3333, 0.1762], ["C", 0.3333, 0.6667, 0.1762], ["C", 0.3333, 0.1667, 0.1762], ["C", 0.5, 0.5, 0.1762], ["C", 0.6667, 0.8333, 0.1762], ["C", 0.5, 1.0, 0.1762], ["C", 0.6667, 0.3333, 0.1762], ["C", 0.8333, 0.6667, 0.1762], ["C", 0.8333, 0.1667, 0.1762], ["Si", 1.0, 0.5, 0.217], ["Si", 0.1667, 0.8333, 0.217], ["Si", 0.0, 0.0, 0.217], ["Si", 0.1667, 0.3333, 0.217], ["Si", 0.3333, 0.6667, 0.217], ["Si", 0.3333, 0.1667, 0.217], ["Si", 0.5, 0.5, 0.217], ["Si", 0.6667, 0.8333, 0.217], ["Si", 0.5, 1.0, 0.217], ["Si", 0.6667, 0.3333, 0.217], ["Si", 0.8333, 0.6667, 0.217], ["Si", 0.8333, 0.1667, 0.217], ["C", 0.1667, 0.6667, 0.2306], ["C", 0.3333, 0.0, 0.2306], ["C", 0.1667, 0.1667, 0.2306], ["C", 0.3333, 0.5, 0.2306], ["C", 0.5, 0.8333, 0.2306], ["C", 0.5, 0.3333, 0.2306], ["C", 0.6667, 0.6667, 0.2306], ["C", 0.8333, 0.0, 0.2306], ["C", 0.6667, 0.1667, 0.2306], ["C", 0.8333, 0.5, 0.2306], ["C", 0.0, 0.8333, 0.2306], ["C", 0.0, 0.3333, 0.2306], ["H", 0.1667, 0.6667, 0.2537], ["H", 0.3333, 0.0, 0.2537], ["H", 0.1667, 0.1667, 0.2537], ["H", 0.3333, 0.5, 0.2537], ["H", 0.5, 0.8333, 0.2537], ["H", 0.5, 0.3333, 0.2537], ["H", 0.6667, 0.6667, 0.2537], ["H", 0.8333, 0.0, 0.2537], ["H", 0.6667, 0.1667, 0.2537], ["H", 0.8333, 0.5, 0.2537], ["H", 0.0, 0.8333, 0.2537], ["H", 0.0, 0.3333, 0.2537], ["O", 0.8793, 0.3852, 0.8699], ["O", 0.9802, 0.9712, 0.9628], ["O", 0.6081, 0.0215, 0.8315], ["O", 0.5957, 0.1899, 0.6709], ["Ge", 0.4837, 0.8327, 0.9469], ["O", 0.7299, 0.3021, 0.8187], ["Ge", 0.3401, 0.2046, 0.6967], ["Ge", 0.9196, 0.6271, 0.7994], ["O", 0.652, 0.8087, 0.8648], ["O", 0.0187, 0.7979, 0.9146], ["O", 0.7653, 0.7721, 0.9188], ["O", 0.828, 0.1847, 0.625], ["O", 0.6847, 0.9885, 0.9164], ["O", 0.4392, 0.9392, 0.7762], ["Ge", 0.9024, 0.1447, 0.749], ["O", 0.3168, 0.2353, 0.7751], ["Ge", 0.8804, 0.9601, 0.6483], ["Ge", 0.0776, 0.2434, 0.6879], ["O", 0.0306, 0.5389, 0.7256], ["O", 0.4698, 0.4676, 0.7365], ["O", 0.1732, 0.8806, 0.8625], ["O", 0.1715, 0.1747, 0.7072], ["O", 0.022, 0.6285, 0.828], ["Ge", 0.6593, 0.8109, 0.7317], ["Ge", 0.74, 0.2112, 0.8486], ["O", 0.7801, 0.6475, 0.8135], ["O", 0.0759, 0.3657, 0.9121], ["Ge", 0.6573, 0.823, 0.9014], ["Be", 0.4703, 0.5508, 0.9331], ["O", 0.0505, 0.3207, 0.7666], ["O", 0.771, 0.1459, 0.7746], ["O", 0.2763, 0.813, 0.7238], ["O", 0.2194, 0.6378, 0.7742], ["Ge", 0.6615, 0.6853, 0.7932], ["O", 0.4695, 0.4991, 0.6274], ["O", 0.67, 0.3643, 0.9658], ["Ge", 0.5614, 0.5175, 0.7035], ["O", 0.1701, 0.6036, 0.8752], ["O", 0.713, 0.8672, 0.6291], ["Ge", 0.172, 0.7264, 0.85], ["Ge", 0.0571, 0.415, 0.877], ["O", 0.8574, 0.1655, 0.9657], ["O", 0.9626, 0.7147, 0.7667], ["O", 0.6302, 0.7048, 0.7], ["O", 0.9057, 0.995, 0.824], ["O", 0.9799, 0.2674, 0.7159], ["O", 0.4073, 0.0995, 0.8189], ["Ge", 0.3547, 0.786, 0.7544], ["O", 0.739, 0.7524, 0.7585], ["O", 0.3309, 0.7902, 0.8302], ["O", 0.7419, 0.4613, 0.917], ["O", 0.8596, 0.3696, 0.6783], ["Ge", 0.9888, 0.3153, 0.9453], ["O", 0.704, 0.4836, 0.6994], ["Be", 0.8045, 0.41, 0.9442], ["O", 0.1987, 0.4219, 0.6748], ["Ge", 0.438, 0.956, 0.8135], ["Ge", 0.3351, 0.0235, 0.9422], ["O", 0.6304, 0.3611, 0.7708], ["O", 0.1517, 0.9479, 0.7867], ["O", 0.6831, 0.3408, 0.6249], ["Ge", 0.0333, 0.1288, 0.8482], ["O", 0.3478, 0.1662, 0.966], ["O", 0.3635, 0.1804, 0.6249], ["O", 0.4886, 0.7028, 0.9198], ["Ge", 0.3, 0.4714, 0.6421], ["O", 0.6373, 0.8396, 0.9659], ["O", 0.9883, 0.0466, 0.761], ["O", 0.986, 0.4845, 0.6254], ["O", 0.768, 0.2972, 0.7294], ["O", 0.2523, 0.0628, 0.9135], ["O", 0.5071, 0.5069, 0.9636], ["O", 0.199, 0.1609, 0.8333], ["O", 0.9263, 0.1123, 0.6692], ["O", 0.0502, 0.8655, 0.7229], ["O", 0.8572, 0.6649, 0.6261], ["O", 0.1483, 0.3448, 0.9644], ["Ge", 0.4812, 0.3872, 0.7683], ["O", 0.0594, 0.6908, 0.6773], ["Ge", 0.7261, 0.937, 0.8361], ["O", 0.6262, 0.8128, 0.8081], ["O", 0.7964, 0.2738, 0.9241], ["Ge", 0.7421, 0.2919, 0.7799], ["Ge", 0.5631, 0.376, 0.9333], ["O", 0.4276, 0.3824, 0.68], ["Ge", 0.8314, 0.3366, 0.6422], ["O", 0.1662, 0.3231, 0.623], ["Be", 0.9128, 0.3721, 0.7099], ["Ge", 0.4396, 0.1063, 0.6486], ["Ge", 0.0682, 0.4871, 0.7605], ["Ge", 0.0046, 0.766, 0.65], ["O", 0.4847, 0.9999, 0.6269], ["O", 0.0985, 0.3191, 0.8524], ["O", 0.6301, 0.2003, 0.8794], ["Ge", 0.0932, 0.7296, 0.7138], ["O", 0.4664, 0.4344, 0.9135], ["O", 0.9278, 0.8534, 0.6692], ["O", 0.4819, 0.7424, 0.7436], ["O", 0.8248, 0.1113, 0.8592], ["O", 0.4248, 0.9291, 0.9199], ["O", 0.9126, 0.4671, 0.7813], ["O", 0.4741, 0.2189, 0.7206], ["Be", 0.7733, 0.3611, 0.896], ["Ge", 0.6142, 0.107, 0.9129], ["O", 0.9594, 0.4601, 0.9627], ["O", 0.0182, 0.0306, 0.8806], ["Ge", 0.115, 0.945, 0.891], ["O", 0.1562, 0.8412, 0.6264], ["O", 0.0178, 0.0148, 0.6226], ["Ge", 0.6506, 0.2966, 0.7031], ["O", 0.3145, 0.6335, 0.6277], ["O", 0.5132, 0.1859, 0.9279], ["O", 0.7637, 0.9957, 0.7262], ["O", 0.3375, 0.6861, 0.965], ["O", 0.4954, 0.9929, 0.9677], ["Ge", 0.2625, 0.1131, 0.8037], ["O", 0.1973, 0.87, 0.9637], ["Ge", 0.0213, 0.9017, 0.7589], ["O", 0.3017, 0.0548, 0.6746], ["O", 0.8484, 0.6682, 0.9653], ["O", 0.5021, 0.5192, 0.7934], ["Ge", 0.9116, 0.8135, 0.941]]}, "structure_after_r2scan": {"lattice_angstrom": [[9.228, 5.328, 0.0], [-9.228, 5.328, 0.0], [0.0, 0.0, 46.41]], "sites_fractional": [["Si", 0.0, 0.4976, 0.59], ["Si", 0.1647, 0.8338, 0.5909], ["Si", 0.0051, 0.0025, 0.588], ["Si", 0.1648, 0.3287, 0.5878], ["Si", 0.3311, 0.6615, 0.5922], ["Si", 0.3398, 0.1682, 0.5902], ["Si", 0.4955, 0.4994, 0.5921], ["Si", 0.6776, 0.8392, 0.5935], ["Si", 0.4982, 0.9985, 0.5911], ["Si", 0.6699, 0.3352, 0.5898], ["Si", 0.8386, 0.665, 0.591], ["Si", 0.8328, 0.169, 0.5895], ["C", 0.1678, 0.6673, 0.5782], ["C", 0.3328, 0.9981, 0.577], ["C", 0.1725, 0.1666, 0.5758], ["C", 0.3326, 0.4994, 0.5763], ["C", 0.5031, 0.8315, 0.5801], ["C", 0.5034, 0.3374, 0.5775], ["C", 0.6684, 0.6668, 0.5799], ["C", 0.8359, 0.0028, 0.5769], ["C", 0.664, 0.1649, 0.5766], ["C", 0.8354, 0.5, 0.5762], ["C", 0.0, 0.8324, 0.5762], ["C", 0.9999, 0.3325, 0.5758], ["Si", 0.1669, 0.6667, 0.5368], ["Si", 0.3329, 0.9995, 0.5364], ["Si", 0.1682, 0.1666, 0.5357], ["Si", 0.3335, 0.5002, 0.5361], ["Si", 0.5008, 0.8327, 0.5375], ["Si", 0.5008, 0.3346, 0.5365], ["Si", 0.6668, 0.6666, 0.5375], ["Si", 0.833, 0.0002, 0.5363], ["Si", 0.6657, 0.1661, 0.5362], ["Si", 0.8336, 0.5001, 0.536], ["Si", 0.9999, 0.8326, 0.536], ["Si", 0.9997, 0.3332, 0.5357], ["C", 0.1667, 0.5, 0.5228], ["C", 0.3333, 0.8333, 0.5228], ["C", 0.1667, 1.0, 0.5228], ["C", 0.3333, 0.3333, 0.5228], ["C", 0.5, 0.6667, 0.5228], ["C", 0.5, 0.1667, 0.5228], ["C", 0.6667, 0.5, 0.5228], ["C", 0.8333, 0.8333, 0.5228], ["C", 0.6667, 1.0, 0.5228], ["C", 0.8333, 0.3333, 0.5228], ["C", 0.0, 0.6667, 0.5228], ["C", 0.0, 0.1667, 0.5228], ["Si", 0.1667, 0.5, 0.482], ["Si", 0.3333, 0.8333, 0.482], ["Si", 0.1667, 1.0, 0.482], ["Si", 0.3333, 0.3333, 0.482], ["Si", 0.5, 0.6667, 0.482], ["Si", 0.5, 0.1667, 0.482], ["Si", 0.6667, 0.5, 0.482], ["Si", 0.8333, 0.8333, 0.482], ["Si", 0.6667, 1.0, 0.482], ["Si", 0.8333, 0.3333, 0.482], ["Si", 0.0, 0.6667, 0.482], ["Si", 0.0, 0.1667, 0.482], ["C", 0.1667, 0.6667, 0.4684], ["C", 0.3333, 0.0, 0.4684], ["C", 0.1667, 0.1667, 0.4684], ["C", 0.3333, 0.5, 0.4684], ["C", 0.5, 0.8333, 0.4684], ["C", 0.5, 0.3333, 0.4684], ["C", 0.6667, 0.6667, 0.4684], ["C", 0.8333, 0.0, 0.4684], ["C", 0.6667, 0.1667, 0.4684], ["C", 0.8333, 0.5, 0.4684], ["C", 0.0, 0.8333, 0.4684], ["C", 0.0, 0.3333, 0.4684], ["Si", 0.1667, 0.6667, 0.4277], ["Si", 0.3333, 0.0, 0.4277], ["Si", 0.1667, 0.1667, 0.4277], ["Si", 0.3333, 0.5, 0.4277], ["Si", 0.5, 0.8333, 0.4277], ["Si", 0.5, 0.3333, 0.4277], ["Si", 0.6667, 0.6667, 0.4277], ["Si", 0.8333, 0.0, 0.4277], ["Si", 0.6667, 0.1667, 0.4277], ["Si", 0.8333, 0.5, 0.4277], ["Si", 0.0, 0.8333, 0.4277], ["Si", 0.0, 0.3333, 0.4277], ["C", 1.0, 0.5, 0.4143], ["C", 0.1667, 0.8333, 0.4143], ["C", 0.0, 0.0, 0.4143], ["C", 0.1667, 0.3333, 0.4143], ["C", 0.3333, 0.6667, 0.4143], ["C", 0.3333, 0.1667, 0.4143], ["C", 0.5, 0.5, 0.4143], ["C", 0.6667, 0.8333, 0.4143], ["C", 0.5, 1.0, 0.4143], ["C", 0.6667, 0.3333, 0.4143], ["C", 0.8333, 0.6667, 0.4143], ["C", 0.8333, 0.1667, 0.4143], ["Si", 1.0, 0.5, 0.3735], ["Si", 0.1667, 0.8333, 0.3735], ["Si", 0.0, 0.0, 0.3735], ["Si", 0.1667, 0.3333, 0.3735], ["Si", 0.3333, 0.6667, 0.3735], ["Si", 0.3333, 0.1667, 0.3735], ["Si", 0.5, 0.5, 0.3735], ["Si", 0.6667, 0.8333, 0.3735], ["Si", 0.5, 1.0, 0.3735], ["Si", 0.6667, 0.3333, 0.3735], ["Si", 0.8333, 0.6667, 0.3735], ["Si", 0.8333, 0.1667, 0.3735], ["C", 0.1667, 0.6667, 0.3599], ["C", 0.3333, 0.0, 0.3599], ["C", 0.1667, 0.1667, 0.3599], ["C", 0.3333, 0.5, 0.3599], ["C", 0.5, 0.8333, 0.3599], ["C", 0.5, 0.3333, 0.3599], ["C", 0.6667, 0.6667, 0.3599], ["C", 0.8333, 0.0, 0.3599], ["C", 0.6667, 0.1667, 0.3599], ["C", 0.8333, 0.5, 0.3599], ["C", 0.0, 0.8333, 0.3599], ["C", 0.0, 0.3333, 0.3599], ["H", 0.1667, 0.6667, 0.3368], ["H", 0.3333, 0.0, 0.3368], ["H", 0.1667, 0.1667, 0.3368], ["H", 0.3333, 0.5, 0.3368], ["H", 0.5, 0.8333, 0.3368], ["H", 0.5, 0.3333, 0.3368], ["H", 0.6667, 0.6667, 0.3368], ["H", 0.8333, 0.0, 0.3368], ["H", 0.6667, 0.1667, 0.3368], ["H", 0.8333, 0.5, 0.3368], ["H", 0.0, 0.8333, 0.3368], ["H", 0.0, 0.3333, 0.3368], ["Si", 0.9921, 0.4933, 0.9991], ["Si", 0.1713, 0.8393, 0.9989], ["Si", 0.9944, 0.993, 0.9983], ["Si", 0.1629, 0.3338, 0.9994], ["Si", 0.3294, 0.6662, 0.0004], ["Si", 0.3338, 0.167, 0.0001], ["Si", 0.499, 0.5041, 0.9991], ["Si", 0.6602, 0.8349, 0.0004], ["Si", 0.4968, 0.9989, 0.0028], ["Si", 0.6625, 0.3367, 0.0007], ["Si", 0.8349, 0.6673, 0.0007], ["Si", 0.8359, 0.1642, 0.0006], ["C", 0.1605, 0.6645, 0.0116], ["C", 0.3327, 0.0019, 0.0149], ["C", 0.1629, 0.1646, 0.0114], ["C", 0.3308, 0.4999, 0.013], ["C", 0.4951, 0.8317, 0.0151], ["C", 0.4974, 0.336, 0.0134], ["C", 0.6672, 0.6693, 0.0129], ["C", 0.8311, 0.9968, 0.0135], ["C", 0.6673, 0.1687, 0.0125], ["C", 0.8313, 0.4992, 0.0136], ["C", 0.0019, 0.8336, 0.0133], ["C", 0.9982, 0.3334, 0.0142], ["Si", 0.1649, 0.6659, 0.0535], ["Si", 0.3326, 0.0, 0.0548], ["Si", 0.1655, 0.1659, 0.0534], ["Si", 0.3329, 0.4998, 0.0539], ["Si", 0.499, 0.8325, 0.0549], ["Si", 0.4995, 0.3339, 0.0541], ["Si", 0.6668, 0.6673, 0.0539], ["Si", 0.8332, 0.999, 0.0541], ["Si", 0.6672, 0.1674, 0.0541], ["Si", 0.8334, 0.4999, 0.0543], ["Si", 0.0008, 0.8338, 0.054], ["Si", 0.9999, 0.3337, 0.0544], ["C", 0.1667, 0.5, 0.0677], ["C", 0.3333, 0.8333, 0.0677], ["C", 0.1667, 1.0, 0.0677], ["C", 0.3333, 0.3333, 0.0677], ["C", 0.5, 0.6667, 0.0677], ["C", 0.5, 0.1667, 0.0677], ["C", 0.6667, 0.5, 0.0677], ["C", 0.8333, 0.8333, 0.0677], ["C", 0.6667, 1.0, 0.0677], ["C", 0.8333, 0.3333, 0.0677], ["C", 0.0, 0.6667, 0.0677], ["C", 0.0, 0.1667, 0.0677], ["Si", 0.1667, 0.5, 0.1085], ["Si", 0.3333, 0.8333, 0.1085], ["Si", 0.1667, 1.0, 0.1085], ["Si", 0.3333, 0.3333, 0.1085], ["Si", 0.5, 0.6667, 0.1085], ["Si", 0.5, 0.1667, 0.1085], ["Si", 0.6667, 0.5, 0.1085], ["Si", 0.8333, 0.8333, 0.1085], ["Si", 0.6667, 1.0, 0.1085], ["Si", 0.8333, 0.3333, 0.1085], ["Si", 0.0, 0.6667, 0.1085], ["Si", 0.0, 0.1667, 0.1085], ["C", 0.1667, 0.6667, 0.1221], ["C", 0.3333, 0.0, 0.1221], ["C", 0.1667, 0.1667, 0.1221], ["C", 0.3333, 0.5, 0.1221], ["C", 0.5, 0.8333, 0.1221], ["C", 0.5, 0.3333, 0.1221], ["C", 0.6667, 0.6667, 0.1221], ["C", 0.8333, 0.0, 0.1221], ["C", 0.6667, 0.1667, 0.1221], ["C", 0.8333, 0.5, 0.1221], ["C", 0.0, 0.8333, 0.1221], ["C", 0.0, 0.3333, 0.1221], ["Si", 0.1667, 0.6667, 0.1628], ["Si", 0.3333, 0.0, 0.1628], ["Si", 0.1667, 0.1667, 0.1628], ["Si", 0.3333, 0.5, 0.1628], ["Si", 0.5, 0.8333, 0.1628], ["Si", 0.5, 0.3333, 0.1628], ["Si", 0.6667, 0.6667, 0.1628], ["Si", 0.8333, 0.0, 0.1628], ["Si", 0.6667, 0.1667, 0.1628], ["Si", 0.8333, 0.5, 0.1628], ["Si", 0.0, 0.8333, 0.1628], ["Si", 0.0, 0.3333, 0.1628], ["C", 1.0, 0.5, 0.1762], ["C", 0.1667, 0.8333, 0.1762], ["C", 0.0, 0.0, 0.1762], ["C", 0.1667, 0.3333, 0.1762], ["C", 0.3333, 0.6667, 0.1762], ["C", 0.3333, 0.1667, 0.1762], ["C", 0.5, 0.5, 0.1762], ["C", 0.6667, 0.8333, 0.1762], ["C", 0.5, 1.0, 0.1762], ["C", 0.6667, 0.3333, 0.1762], ["C", 0.8333, 0.6667, 0.1762], ["C", 0.8333, 0.1667, 0.1762], ["Si", 1.0, 0.5, 0.217], ["Si", 0.1667, 0.8333, 0.217], ["Si", 0.0, 0.0, 0.217], ["Si", 0.1667, 0.3333, 0.217], ["Si", 0.3333, 0.6667, 0.217], ["Si", 0.3333, 0.1667, 0.217], ["Si", 0.5, 0.5, 0.217], ["Si", 0.6667, 0.8333, 0.217], ["Si", 0.5, 1.0, 0.217], ["Si", 0.6667, 0.3333, 0.217], ["Si", 0.8333, 0.6667, 0.217], ["Si", 0.8333, 0.1667, 0.217], ["C", 0.1667, 0.6667, 0.2306], ["C", 0.3333, 0.0, 0.2306], ["C", 0.1667, 0.1667, 0.2306], ["C", 0.3333, 0.5, 0.2306], ["C", 0.5, 0.8333, 0.2306], ["C", 0.5, 0.3333, 0.2306], ["C", 0.6667, 0.6667, 0.2306], ["C", 0.8333, 0.0, 0.2306], ["C", 0.6667, 0.1667, 0.2306], ["C", 0.8333, 0.5, 0.2306], ["C", 0.0, 0.8333, 0.2306], ["C", 0.0, 0.3333, 0.2306], ["H", 0.1667, 0.6667, 0.2537], ["H", 0.3333, 0.0, 0.2537], ["H", 0.1667, 0.1667, 0.2537], ["H", 0.3333, 0.5, 0.2537], ["H", 0.5, 0.8333, 0.2537], ["H", 0.5, 0.3333, 0.2537], ["H", 0.6667, 0.6667, 0.2537], ["H", 0.8333, 0.0, 0.2537], ["H", 0.6667, 0.1667, 0.2537], ["H", 0.8333, 0.5, 0.2537], ["H", 0.0, 0.8333, 0.2537], ["H", 0.0, 0.3333, 0.2537], ["O", 0.8846, 0.3729, 0.8691], ["O", 0.9783, 0.9664, 0.9628], ["O", 0.6161, 0.0066, 0.8308], ["O", 0.5943, 0.1803, 0.6713], ["Ge", 0.4801, 0.8173, 0.9468], ["O", 0.739, 0.2864, 0.8173], ["Ge", 0.3368, 0.1848, 0.6971], ["Ge", 0.9296, 0.6112, 0.7979], ["O", 0.6595, 0.7954, 0.8648], ["O", 0.0204, 0.789, 0.9153], ["O", 0.7662, 0.7586, 0.9194], ["O", 0.8282, 0.1811, 0.6248], ["O", 0.712, 0.9915, 0.9126], ["O", 0.4347, 0.9217, 0.7768], ["Ge", 0.9107, 0.1285, 0.7483], ["O", 0.3202, 0.2159, 0.7765], ["Ge", 0.8803, 0.9542, 0.648], ["Ge", 0.0816, 0.2362, 0.6871], ["O", 0.0348, 0.524, 0.7247], ["O", 0.4639, 0.4462, 0.7374], ["O", 0.1567, 0.859, 0.8611], ["O", 0.1687, 0.1604, 0.7065], ["O", 0.0366, 0.6096, 0.8253], ["Ge", 0.6666, 0.7944, 0.7321], ["Ge", 0.747, 0.1988, 0.8479], ["O", 0.7923, 0.633, 0.8124], ["O", 0.0789, 0.3563, 0.9123], ["Ge", 0.6646, 0.8158, 0.9014], ["Be", 0.4765, 0.5433, 0.9337], ["O", 0.057, 0.304, 0.766], ["O", 0.7772, 0.1288, 0.7733], ["O", 0.2877, 0.7881, 0.7224], ["O", 0.2244, 0.6188, 0.7736], ["Ge", 0.6695, 0.6681, 0.793], ["O", 0.4667, 0.4941, 0.6276], ["O", 0.6713, 0.3625, 0.9649], ["Ge", 0.5571, 0.4981, 0.7044], ["O", 0.1709, 0.5927, 0.8757], ["O", 0.7132, 0.8631, 0.6291], ["Ge", 0.1731, 0.7125, 0.8499], ["Ge", 0.0618, 0.4036, 0.8771], ["O", 0.8582, 0.1601, 0.9658], ["O", 0.9763, 0.7024, 0.7654], ["O", 0.6245, 0.685, 0.7006], ["O", 0.9166, 0.9789, 0.8251], ["O", 0.9817, 0.2548, 0.7155], ["O", 0.413, 0.0843, 0.8204], ["Ge", 0.3608, 0.769, 0.7547], ["O", 0.7451, 0.7307, 0.758], ["O", 0.3388, 0.7803, 0.8324], ["O", 0.7461, 0.4502, 0.9154], ["O", 0.863, 0.3594, 0.6779], ["Ge", 0.9884, 0.3088, 0.9453], ["O", 0.7012, 0.4659, 0.7021], ["Be", 0.8089, 0.4069, 0.9439], ["O", 0.2077, 0.4159, 0.6753], ["Ge", 0.4435, 0.9414, 0.8142], ["Ge", 0.343, 0.0164, 0.9437], ["O", 0.6317, 0.3418, 0.7707], ["O", 0.153, 0.9314, 0.7893], ["O", 0.6834, 0.3361, 0.6253], ["Ge", 0.0398, 0.1183, 0.8492], ["O", 0.3528, 0.1639, 0.9653], ["O", 0.3635, 0.1764, 0.6252], ["O", 0.4953, 0.6945, 0.9199], ["Ge", 0.2986, 0.4701, 0.6413], ["O", 0.6394, 0.8453, 0.9656], ["O", 0.9944, 0.0292, 0.7611], ["O", 0.9867, 0.4827, 0.6253], ["O", 0.7671, 0.2796, 0.7293], ["O", 0.267, 0.0439, 0.9122], ["O", 0.5033, 0.5131, 0.9646], ["O", 0.2073, 0.1513, 0.8348], ["O", 0.929, 0.1087, 0.6684], ["O", 0.0793, 0.8649, 0.7235], ["O", 0.8583, 0.663, 0.6262], ["O", 0.1482, 0.3416, 0.9645], ["Ge", 0.483, 0.3684, 0.7689], ["O", 0.0592, 0.6834, 0.6772], ["Ge", 0.7355, 0.9226, 0.8361], ["O", 0.639, 0.7987, 0.8078], ["O", 0.8026, 0.2667, 0.924], ["Ge", 0.7472, 0.2746, 0.7782], ["Ge", 0.5679, 0.3595, 0.9316], ["O", 0.4297, 0.3622, 0.6806], ["Ge", 0.8341, 0.3334, 0.6418], ["O", 0.1633, 0.3215, 0.6229], ["Be", 0.911, 0.3565, 0.7092], ["Ge", 0.4405, 0.1008, 0.6482], ["Ge", 0.0741, 0.4699, 0.7592], ["Ge", 0.0062, 0.7623, 0.6499], ["O", 0.4856, 0.9954, 0.6266], ["O", 0.106, 0.3092, 0.8528], ["O", 0.6378, 0.1877, 0.8789], ["Ge", 0.1039, 0.7174, 0.7134], ["O", 0.4697, 0.4226, 0.9146], ["O", 0.9292, 0.8492, 0.6694], ["O", 0.4959, 0.7318, 0.7471], ["O", 0.8348, 0.1011, 0.8576], ["O", 0.4431, 0.9182, 0.9189], ["O", 0.917, 0.4504, 0.7794], ["O", 0.4671, 0.1949, 0.7218], ["Be", 0.7783, 0.3488, 0.8953], ["Ge", 0.6241, 0.094, 0.9124], ["O", 0.9597, 0.4556, 0.9624], ["O", 0.0278, 0.025, 0.882], ["Ge", 0.119, 0.9324, 0.8913], ["O", 0.1572, 0.8378, 0.6265], ["O", 0.0183, 0.0103, 0.6227], ["Ge", 0.6437, 0.2779, 0.7043], ["O", 0.3142, 0.6327, 0.6276], ["O", 0.5209, 0.1728, 0.9274], ["O", 0.7747, 0.9776, 0.7255], ["O", 0.3328, 0.6778, 0.965], ["O", 0.4815, 0.9826, 0.9674], ["Ge", 0.2672, 0.0977, 0.8058], ["O", 0.1938, 0.8664, 0.9637], ["Ge", 0.0367, 0.8912, 0.7591], ["O", 0.3009, 0.039, 0.6742], ["O", 0.8509, 0.6626, 0.9655], ["O", 0.5106, 0.5021, 0.7942], ["Ge", 0.9147, 0.8079, 0.9415]]}, "definitions": "The barrier for holes is the channel's valence edge less the insulator's, and that for electrons is the insulator's conduction edge less the channel's. By our own rule, the glass's valence edge passes over one filled level for every 20 anions, which in oxides usually puts it 0.2 to 0.7 eV under the highest, and with nitrogen can put it further. Its conduction edge passes over up to as many empty levels that are spread over fewer than ten atoms.", "run_times": ["r²SCAN and HSE06 on the channel's crystal (8 atoms): 8 s on 16 vCPUs (Intel Xeon).", "melt, quench and vibrations of the glass with PET-MAD, 6 runs (116 atoms): 1,809 to 2,325 s each on 4 vCPUs (AMD EPYC).", "r²SCAN relaxation of the glass in the DFT code, 6 runs (116 atoms): 219 to 314 s each on 16 vCPUs (Intel Xeon).", "levels of the glass in the DFT code, once with HSE06 and twice with dielectric-dependent PBE0, 6 runs (116 atoms): 659 to 885 s each on 16 vCPUs (Intel Xeon).", "melt and quench of the insulator on the channel with PET-MAD, 10 runs (290 atoms): 840 to 2,121 s each on 16 vCPUs (AMD EPYC, Intel Xeon).", "r²SCAN relaxation of the stack in the DFT code, 10 runs (386 atoms): 261 to 732 s each on 16 vCPUs (Intel Xeon)."]}